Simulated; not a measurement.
{"fragment": "SiHCl2", "formula": "SiHCl2", "face": "CoSi₂(111)", "about": "Part of a network of reactions for the thermal atomic layer deposition of CoSi2 on itself. The slab was cut from the crystal at rev-vdW-DF2's lattice (a = 5.349 Å), and is 10.7 Å thick, with its lowest 50% of atoms held and Si outermost. In rev-vdW-DF2 it had the lowest surface energy of 18 endings of 9 low-index faces that aren't polar, each in its smallest cell, at chemical potentials midway between those of the film's equilibria with its two neighbouring solids. In rev-vdW-DF2's tests of this slab with Cl, CO and an adatom, a finer k-mesh than the energies' moved an energy of adsorption by up to 0.02 eV (1.6%), a wider cell (where the site was the same) by 0.01 eV (1.2%), and more held layers by 0.09 eV (7.5%), where the percentages are of those energies' mean size.", "method": "Plane-wave PAW DFT. rev-vdW-DF2 made the structures and vibrations, from starts that learned potentials proposed, and r²SCAN+rVV10, optB88-vdW and RPBE are single points on those structures. optB88-vdW is close kin to rev-vdW-DF2, so their agreement shows little, and RPBE has no dispersion, so it binds large fragments too weakly. A star marks what is adsorbed. Each fragment is alone in its cell on a clean face, where a film that grows is crowded and rough. Energies are electronic, with no zero-point energy unless they say so. The slab is Co36Si72, with its lowest 54 atoms held, in a cell of 1.12 nm² by 27.5 Å, with a dipole correction. Its k-mesh is 2×2 shifted for structures and 3×3 shifted for energies, which are extrapolated from a Gaussian smearing of 0.2 eV. Each energy had a search for lower electronic states. rev-vdW-DF2's also tested for a magnet, and the other methods have spin only where it found one. Free molecules and solids were relaxed in rev-vdW-DF2 too, in cells and meshes of their own, and each method has one cutoff for them and the slab. Atoms count as bonded within 1.22 times the sum of their covalent radii plus 0.1 Å, and hollows of different stacking aren't told apart. Wavenumbers are with the slab held still, so by the reduced mass the stretch of a bond to one of its atoms is too low, by up to about half where that atom is much the lighter.", "search": "The learned potential PET-MAD relaxed 112 starts, which were made by docking it at random sites. It then tried 64 changes to the lowest. Another learned potential relaxed 144 more starts. DFT relaxed 5 of the proposed structures.", "known_errors": ["Against 9 binding energies of H, O and small molecules on Ru, Rh and Ir, derived from measurements, the mean absolute error was 0.33 eV (29% of the mean size) in rev-vdW-DF2, 0.49 (43%) in r²SCAN+rVV10, 0.33 (29%) in optB88-vdW and 0.29 (25%) in RPBE. In rev-vdW-DF2, all of them were too strong. RPBE's error is mostly that of NH₃ and two alkanes, which it binds too weakly or not at all. In rev-vdW-DF2, 7 differences between them of over 0.2 eV (0.61 on average) were 25% off, and 100% had the right sign. So rev-vdW-DF2 missed our pass mark (0.2 eV and 25%, with differences under 50% off and 85% right in sign). Trends between faces are barely tested. No measured case had a halogen, a precursor or a large ligand, or was on Mo or a compound.", "A random 75 early fragments were searched again, about three times as hard and from another seed. In rev-vdW-DF2 that found a state over 0.1 eV lower (3% of a mean formation energy) in 6 of them, by at most 0.8 eV. The larger ones among them had had about 50 to 65 starts on PET-MAD, where later ones have 112."], "formation_energy_eV": {"reaction": "2 HCl(g) + SiH4(g) → SiHCl2* + 2.5 H2(g)", "rev-vdW-DF2": -2.63, "r²SCAN+rVV10": -2.8, "optB88-vdW": -2.65, "RPBE": -1.74, "range": "1.06 eV, 43% of their mean size (0.17 eV without RPBE)", "signs": "agree"}, "in_rev-vdW-DF2": {"bonded": "Si to 1 Co and 2 Si", "bonds_to_the_slab_Å": {"Si2–Co(s)": [2.31], "Si2–Si(s)": [2.86, 2.86]}, "own_bonds_Å": {"Cl1–Si2": 2.11, "Si2–H3": 1.5, "Si2–Cl4": 2.11}, "bader_charge_e": -0.13, "bader_charges_e": {"Cl1": -0.74, "Si2": 1.98, "H3": -0.63, "Cl4": -0.74}, "work_function_eV": {"clean": 5.15, "with_it": 5.59}, "d_band_centre_of_the_bonded_atoms_when_clean_eV": -1.26, "largest_move_of_a_slab_atom_Å": 0.21, "wavenumbers_cm-1": "29 42 64 120 121 188 267 454 474 737 755 2105", "poses_and_their_eV_above_it_on_the_structures_mesh": [["Si to 1 Co and 2 Si", 0.0], ["Si to 1 Co and 1 Si; H to 1 Si", 0.22]], "structure_Å": "Cl1 0.00 0.00 2.82; Si2 0.05 1.87 1.84; H3 -1.16 2.56 2.39; Cl4 1.64 2.84 2.82; Co(s) 0.20 1.78 -0.46; Si(s) 0.21 4.03 -0.02; Si(s) -1.74 0.65 -0.02"}, "run_times": ["a search for a fragment's poses with the learned potential PET-MAD (112 atoms): 625 s on 16 vCPUs (AMD EPYC).", "relaxations with a learned potential, and not DFT (112 atoms): 11 s on one shared H100.", "rev-vdW-DF2 relaxation of a slab, 6 runs (108 to 112 atoms): 32 to 212 s each on 16 vCPUs (AMD EPYC, Intel Xeon).", "rev-vdW-DF2 single point on a slab, with a search for lower electronic states, 3 runs (108 to 112 atoms): 19 to 401 s each on 16 vCPUs (AMD EPYC).", "r²SCAN+rVV10 single point on a slab, with a search for lower electronic states, 2 runs (108 to 112 atoms): 115 to 739 s each on 16 vCPUs (AMD EPYC, Intel Xeon).", "optB88-vdW single point on a slab, with a search for lower electronic states, 2 runs (108 to 112 atoms): 45 to 62 s each on 16 vCPUs (AMD EPYC).", "RPBE single point on a slab, with a search for lower electronic states, 2 runs (108 to 112 atoms): 34 to 55 s each on 16 vCPUs (AMD EPYC).", "rev-vdW-DF2 force constants of an adsorbate by finite differences in the DFT code (112 atoms): 605 s on 16 vCPUs (AMD EPYC)."]}